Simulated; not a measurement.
{"formula": "LaP3O9·3H2O", "space_group": "P-6", "property": "large polarons", "method": {"name": "r²SCAN, by Fröhlich's model and Feynman's solution of it, from the band masses, the Born charges and the vibrations at Γ", "program": "dft", "known_error": "In our tests on six simple semiconductors and halides, the electrons' coupling lay within 20% of the value that follows from measurements in five (listed by Devreese, arXiv:cond-mat/0004497) and was half of it in CuCl (whose measured phonon we took from memory), and holes, edges of d or f bands and compounds of Pb, Bi or Po weren't tested."}, "notes": ["Masses are in electron masses, at the polar phonons' energy from each band edge, and α is the Fröhlich coupling. The model leaves out short-range forces, which can trap a carrier whatever its α.", "The remaining notes are on the crystal's structure and ground state.", "The gap in r²SCAN is typically 20 to 30% too narrow, by our tests."], "caution": "Some of these results are doubtful; see the notes after them.", "structure": {"cell": {"a": 6.699, "c": 6.183}, "sites": [["La", "1a", 0, 0, 0], ["H", "6l", 0.0411, 0.497, 0.1233], ["P", "3k", 0.3877, 0.2807, 0.5], ["O", "3j", 0.0335, 0.4043, 0], ["O", "3k", 0.476, 0.0988, 0.5], ["O", "6l", 0.2687, 0.2636, 0.2921]], "relaxed_in": "r²SCAN", "starting_structure": "a measured one from the Crystallography Open Database"}, "values": {"electron_frohlich_coupling": null, "electron_polaron_binding_meV": null, "electron_polaron_mass_m_e": null, "hole_frohlich_coupling": null, "hole_polaron_binding_meV": null, "hole_polaron_mass_m_e": null, "mean_longitudinal_polar_phonon_meV": 58}, "ground_state": {"method": "r²SCAN", "program": "dft", "energy_above_hull_meV_per_atom": 32, "magnetic_order": "none"}, "notes_on_the_results": {"notes": ["ε∞ is 2.53 and ε₀ is 6.48, and 1/ε∞ − 1/ε₀, as a mean over directions, is 0.241. The longitudinal polar modes that screen most lie between 18 and 161 meV. One mean stands for them only roughly.", "Electrons, at A: their bands are flat in some direction, so they have no mass, and the model doesn't apply.", "Holes, at L: the conductivity mass is 12, and α uses ⟨√m⟩² = 18. Summed over the polar modes, α is 16.98, and with a mean phonon of 58 meV the length √(ħ/2mω) is 1.9 Å. The polaron is bound by 1940 meV, and its mass is 33000. With the band's anisotropy, the coupling is taken to add to the polaron's mass as α = 19.83 would in a round band. By direction and band, the masses run from about 7.5 to 64 or more, so one mass stands for them only roughly. The polaron's binding and mass are unsure, since so strongly coupled a carrier may well trap itself and hop, which a large polaron's model doesn't describe. None of these numbers for the holes counts as a value, since in r²SCAN another valley at M, or a flat stretch of the band, lies within 0.05 eV of their edge, and the model leaves that out."]}, "run_times": {"this_property": ["r²SCAN DFPT Γ-point phonons, permittivity and Born charges with their ground state (22 atoms, 4×4×4 k-mesh, further k-points of its own for the field's response): 38 s on 16 vCPUs (Intel Xeon).", "r²SCAN single point with band energies, 2 runs (22 atoms, 4×4×4 k-mesh): 12 s (bands at 49 k-points) and 15 s (bands at 91 k-points) on 16 vCPUs (Intel Xeon).", "r²SCAN single point with band energies, 6 runs (22 atoms, 4×4×4 k-mesh): from 16 s (bands at 7 k-points) to 25 s (bands at 8 k-points) on 4 vCPUs (Intel Xeon), summing to 2.1 min.", "Together these used 26 vCPU-minutes."]}}